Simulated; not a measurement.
{"formula": "SbTe", "space_group": "P-3m1", "property": "Seebeck coefficient against doping and temperature", "of": {"carriers": "holes"}, "method": {"name": "Boltzmann equation at a constant relaxation time, on HSE06's bands with spin–orbit coupling, as our own script fitted them to its levels and r²SCAN's", "program": "The DFT code and BoltzTraP2 26.3.1", "known_error": "In our tests on five undoped semimetals at 300 K, it had the wrong sign in two, and missed the measured coefficients by 8 to 79 μV/K, while it gave another, Fe₂VAl, a false gap of about 1 eV. In later tests with the DFT code on ScAs and WSi₂, whose bands overlap by over 1 eV, it had the right signs, and missed their small coefficients by up to 7 μV/K. Our only test on a doped crystal whose bands overlap by over 0.1 eV in r²SCAN was Cu₃SbSe₄, which is really a semiconductor, and there it missed measured coefficients by up to 370 μV/K. Our checks add no k-points between the lines that a note describes, so a value can occasionally be off by several times what they show, above all where many bands cross near an edge, as in a supercell."}, "notes": ["Each mass is that of one parabolic band with as many holes and the same conductivity or Seebeck coefficient. Those are of the holes alone, and count the undoped crystal's own among them.", "The values without an axis are for grains of all orientations side by side.", "While one sign of carrier conducts, the coefficient depends on how the relaxation time changes with energy, and not on its length. The second set of values has scattering in proportion to the density of states, which in doped crystals missed measurements by more, nearly always falling short, and sometimes had the wrong sign. Among undoped semimetals it had the measured sign in CoSi, NbP, NbAs, TaAs and ScAs, but on r²SCAN's bands not in Fe₂VAl.", "Doping only moves the Fermi level in the static crystal's bands, which is crude at 10²¹ per cm³. Phonon drag and polarons are left out, and whether the crystal can be so doped or so heated isn't calculated."], "caution": "Some of these results are doubtful; see the notes after them.", "structure": {"cell": {"a": 4.296, "c": 24.32}, "sites": [["Sb", "2c", 0, 0, 0.1301], ["Sb", "2d", "1/3", "2/3", 0.2919], ["Sb", "2d", "1/3", "2/3", 0.5315], ["Te", "2c", 0, 0, 0.3619], ["Te", "2d", "1/3", "2/3", 0.0607], ["Te", "2d", "1/3", "2/3", 0.7888]], "relaxed_in": "r²SCAN+rVV10", "starting_structure": "a calculated one from the Materials Project"}, "values": {"net_doping_per_cm3": [1e+18, 1e+19, 1e+20, 1e+21], "seebeck_coefficient_microvolt_per_K": {"300 K": [83, 90, 56, 5], "600 K": [59, 70, 88, 26], "900 K": [null, null, 76, 53]}, "seebeck_coefficient_with_scattering_by_density_of_states_microvolt_per_K": {"300 K": [12, 19, -17, -25], "600 K": [-17, -14, 2, -24], "900 K": [-12, -11, -1, -16]}, "seebeck_coefficient_by_axis_microvolt_per_K": {"a": {"300 K": [72, 82, 59, 5], "600 K": [50, 62, 88, 23], "900 K": [10, 19, 74, 47]}, "c": {"300 K": [152, 132, 39, 4], "600 K": [131, 132, 88, 39], "900 K": [null, null, null, null]}}, "conductivity_over_relaxation_time_1e18_per_ohm_m_s": {"300 K": [4.3, 5.0, 12, 31], "600 K": [5.7, 6.0, 10, 31], "900 K": [8.0, 8.1, 10, 32]}, "conductivity_over_relaxation_time_by_axis_1e18_per_ohm_m_s": {"a": {"300 K": [5.5, 6.4, 15, 38], "600 K": [7.6, 7.9, 13, 39], "900 K": [11, 11, 13, 39]}, "c": {"300 K": [1.7, 2.3, 5.9, 17], "600 K": [1.9, 2.1, 4.3, 17], "900 K": [null, 3.0, 4.1, 17]}}, "undoped_seebeck_coefficient_microvolt_per_K": {"300 K": 81, "600 K": 58, "900 K": null}, "undoped_seebeck_coefficient_with_scattering_by_density_of_states_microvolt_per_K": {"300 K": 11, "600 K": -18, "900 K": -12}, "undoped_seebeck_coefficient_by_axis_microvolt_per_K": {"a": {"300 K": 70, "600 K": 49, "900 K": 8}, "c": {"300 K": 155, "600 K": 131, "900 K": null}}, "undoped_conductivity_over_relaxation_time_1e18_per_ohm_m_s": {"300 K": 4.2, "600 K": 5.7, "900 K": 8.0}, "undoped_conductivity_over_relaxation_time_by_axis_1e18_per_ohm_m_s": {"a": {"300 K": 5.5, "600 K": 7.5, "900 K": 11}, "c": {"300 K": 1.7, "600 K": 1.9, "900 K": null}}, "undoped_carriers_of_each_sign_per_cm3": {"300 K": 1.3e+19, "600 K": 2.8e+19, "900 K": 5.2e+19}, "fermi_level_below_the_valence_band_top_eV": {"300 K": [0.03, 0.04, 0.12, 0.46], "600 K": [0.0, 0.01, 0.09, 0.45], "900 K": [-0.01, -0.01, 0.07, 0.43]}, "conductivity_mass_in_electron_masses": {"300 K": [0.12, 0.13, 0.24, 0.91], "600 K": [0.24, 0.24, 0.33, 0.9], "900 K": [0.35, 0.36, 0.41, 0.89]}, "seebeck_mass_in_electron_masses": {"300 K": [0.41, 0.41, 0.43, null], "600 K": [0.47, 0.47, 0.48, 0.43], "900 K": [null, null, 0.49, 0.6]}, "highest_power_factor_over_relaxation_time_1e10_W_per_m_K2_s": {"300 K": 5.1, "600 K": 7.8, "900 K": null}, "doping_at_that_power_factor_per_cm3": {"300 K": 3e+19, "600 K": 1e+20, "900 K": null}, "seebeck_coefficient_at_that_power_factor_microvolt_per_K": {"300 K": 85, "600 K": 86, "900 K": null}, "overlap_of_these_bands_eV": 0.08}, "ground_state": {"method": "r²SCAN+rVV10", "program": "dft", "energy_above_hull_meV_per_atom": 2, "magnetic_order": "none"}, "notes_on_the_results": {"notes": ["The bands are r²SCAN's, corrected by a fit to HSE06's own levels at 46 k-points. Near the edges the fit misses a point that is left out of it by about 8 meV, on average.", "The bands have an overlap of 0.08 eV, against an overlap of 0.11 eV in r²SCAN with spin–orbit coupling. A narrow gap or an overlap can change much with the method, and these results with it. HSE06 was made self-consistent on a thin k-mesh, which can widen a narrow gap by about 0.05 eV.", "The sums count the calculated bands' states within 1.2 eV of the band edges, with BoltzTraP2's limit on the Fermi function's argument (fd._FD_XMAX) set to 60. For the second set, our script finds the mean squared velocity at each energy in bins of 0.005 meV, on up to eight randomly shifted k-meshes.", "BoltzTraP2 interpolated the bands from 1,412 k-points that symmetry leaves distinct, and misses further points near the edges by about 1 meV. The crystal's lattice planes lie up to 24.3 Å apart, so each k-point near a band edge was put on a line of 16 across the zone, at right angles to those planes. As a check, the sums were repeated with lines of half as many, and with a Fourier series that is smoother from one line to the next, and on a coarser mesh of the interpolated bands, each time with other random shifts. That changes the given tables of Seebeck coefficients and conductivities by 5% or less, with a coefficient's size taken as at least 86 μV/K and at most 500. Any that it changes by over 5%, or doesn't give, is null, as is an axis's coefficient wherever its conductivity is. So is any mass or power factor that rests on one, or itself changes by over 10%, or whose best doping isn't settled.", "If the real crystal has a gap, even HSE06 may leave it too narrow or closed, since the structure was relaxed without one, which can move the bonds that set it.", "The undoped crystal's own electrons and holes change the coefficient by 10 μV/K or more up to 10¹⁹ per cm³ at 300 K, up to 10²⁰ at 600 K and up to 10²⁰ at 900 K, and the second set's often at heavier doping and lower temperature too. Those values hang on the overlap, and on giving electrons and holes the same relaxation time.", "The undoped values hang on the overlap, and the coefficient above all on the assumption that electrons and holes have the same relaxation time. At 600 K the two sets disagree even in its sign, so the bands alone don't settle it.", "The highest power factor is sought among the dopings of 10¹⁷ to 10²¹ per cm³ that give the coefficient the carriers' own sign, and leave the Fermi level within 0.5 eV of the overlap. At 300 and 600 K its coefficient is under 100 μV/K in size, so the carriers' own conduction of heat would leave a poor thermoelectric.", "The remaining notes are on the crystal's structure and ground state.", "Learned potentials relaxed some other structures of this formula and put them higher, and DFT didn't calculate them, so one may still be lower.", "The ground state's bands, in r²SCAN+rVV10, touch or overlap only slightly, and that functional can close a real gap."]}, "run_times": {"this_property": ["r²SCAN single point, 2 runs (12 atoms): 6 s (27 k-points) and 11 s (144 k-points) on 4 vCPUs (AMD EPYC).", "r²SCAN single point with band energies, 4 runs (12 atoms, 98 k-points): from 8 s (bands at 40 k-points) to 17 s (bands at 234 k-points) on 16 vCPUs (AMD EPYC), summing to 44 s.", "r²SCAN single point with band energies (12 atoms, 98 k-points, bands at 11 k-points): 14 s on 4 vCPUs (AMD EPYC).", "r²SCAN+SOC single point with band energies, 23 runs (12 atoms, 98 k-points): from 21 s (bands at 4 k-points) to 7.9 min (bands at 76 k-points) on 16 vCPUs, summing to 45 min.", "Gaussian-process model of a hybrid's correction to the bands, 4 runs: 2 s each on 4 vCPUs (AMD EPYC), summing to 8 s.", "HSE06+SOC single point with band energies, 7 runs (12 atoms, 16 k-points, bands at 6 k-points, light settings): 94 s to 2.1 min each on 32 vCPUs (AMD EPYC), summing to 13 min.", "BoltzTraP2, band interpolation and Boltzmann transport, 4 runs (12 atoms, 13 bands): from 33 s (712 irreducible k-points) to 95 s (1,412 irreducible k-points) on 4 vCPUs (AMD EPYC), summing to 4.7 min.", "Together these used 19 vCPU-hours."]}}